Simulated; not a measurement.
{"formula": "Y2MnS4", "space_group": "Fd-3m", "property": "magnetic ground state among collinear orders", "method": {"name": "r²SCAN", "program": "dft", "known_error": "On insulators without a U in our tests, it told rightly whether a magnet has a net moment or is an antiferromagnet in 124 of 135, missed measured ordered moments by 0.4 μB on average, and gave an order to 9 of 22 that really have none. Its competing phases and elements may have used one too. Put on one zero, their energies agreed within 0.13 meV per atom in nine of ten, but about one magnetic run in fifty ended in another state."}, "notes": ["The moments are spins alone, and a site's is that within a sphere whose radius is about 0.4 of its atom's shortest bond."], "caution": "Some of these results are doubtful; see the notes after them.", "structure": {"origin_choice": 2, "cell": {"a": 11.09}, "sites": [["Y", "16c", 0, 0, 0], ["Mn", "8b", 0.375, 0.375, 0.375], ["S", "32e", 0.2466, 0.2466, 0.2466]], "relaxed_in": "r²SCAN", "starting_structure": "a calculated one from the Alexandria database"}, "values": {"magnetic_order": "antiferromagnetic", "kind_of_order_is_decided_in_this_method": true, "net_moment_μB_per_formula_unit": 0.0, "site_moments_μB": {"Mn": [4.3, -4.3]}, "list_of_orders": [{"order": "the ground state's order (spins opposed in half of the Mn–Mn pairs at 4.80 Å)", "energy_meV_per_magnetic_atom": -5.4}, {"order": "spins opposed in 1/4 of the Mn–Mn pairs at 4.80 Å", "energy_meV_per_magnetic_atom": -4.5}, {"order": "spins opposed in 3/4 of the Mn–Mn pairs at 4.80 Å", "energy_meV_per_magnetic_atom": -2.9}, {"order": "spins opposed in all of the Mn–Mn pairs at 4.80 Å", "energy_meV_per_magnetic_atom": -1.8}, {"order": "parallel spins", "energy_meV_per_magnetic_atom": 0}]}, "ground_state": {"method": "r²SCAN", "program": "dft", "energy_above_hull_meV_per_atom": 21}, "notes_on_the_results": {"notes": ["By their coarse meshes of k-points, the list's energies can be several meV off.", "Spins are opposed in half of the Mn–Mn pairs at 4.80 Å. The spins form alternating (110) layers, 3.9 Å apart.", "This is the lowest state found from five collinear starts. The list's distances and energies, per Mn, are from rougher runs with fewer k-points, on the structure relaxed from parallel spins. With the full k-points, and relaxed only where that promised a gain, this state lies 4.4 meV per Mn below parallel spins. Relaxing this order promised next to no gain, so its structure is the one to which the parallel start relaxed.", "Without a U, the gap in r²SCAN of a compound with moments on an open d shell can be several times too narrow."]}}